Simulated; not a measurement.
{"formula": "CrVWO6", "space_group": "P-31c", "property": "magnetic ground state among collinear orders", "method": {"name": "r²SCAN+U (U = 1 eV on Cr, 1 eV on V and 3 eV on W)", "program": "dft", "known_error": "On oxides and halides with a U in our tests, it told rightly whether a magnet has a net moment or is an antiferromagnet in 158 of 184, missed measured ordered moments by 0.3 μB on average, and gave an order to 10 of 11 that really have none. Its competing phases and elements may have used one too. Put on one zero, their energies agreed within 0.13 meV per atom in nine of ten, but about one magnetic run in fifty ended in another state."}, "notes": ["The moments are spins alone, and a site's is that within a sphere whose radius is about 0.4 of its atom's shortest bond.", "The values with spin–orbit coupling rest on a further run, with no atom moved and the spins started along c. All the others leave it out.", "In our tests on oxides, the gap in r²SCAN with a U missed measured ones by 0.5 eV on average, and was about as often too wide as too narrow."], "caution": "Some of these results are doubtful; see the notes after them.", "values": {"magnetic_order": "ferromagnetic", "kind_of_order_is_decided_in_this_method": true, "net_moment_μB_per_formula_unit": 5.0, "magnetisation_T": 0.62, "site_moments_μB": {"Cr": 2.41, "V": 1.59, "W": 0.06}, "with_spin_orbit": {"sizes_of_spin_moments_μB": {"Cr": 2.41, "V": 1.59}, "net_spin_moment_μB_per_formula_unit": 5.0}, "without_it_on_the_same_k_points": {"sizes_of_spin_moments_μB": {"Cr": 2.41, "V": 1.59}, "net_spin_moment_μB_per_formula_unit": 5.0}, "list_of_orders": [{"order": "parallel spins", "energy_meV_per_magnetic_atom": 0}, {"order": "spins opposed in 1/3 of the Cr–V pairs at 3.62 Å and 2/3 of the Cr–Cr pairs at 5.27 Å", "energy_meV_per_magnetic_atom": 6.5}, {"order": "spins opposed in 1/3 of the Cr–V pairs at 3.62 Å and 1/3 of the Cr–Cr pairs at 5.27 Å", "energy_meV_per_magnetic_atom": 6.7}, {"order": "Cr opposed to V (spins opposed in all of the Cr–V pairs at 3.62 Å and none of the Cr–Cr pairs at 5.27 Å)", "energy_meV_per_magnetic_atom": 20}]}, "structure": {"cell": {"a": 4.963, "c": 8.836}, "sites": [["Cr", "2c", "1/3", "2/3", 0.25], ["V", "2b", 0, 0, 0], ["W", "2d", "2/3", "1/3", 0.25], ["O", "12i", 0.0104, 0.3435, 0.6306]], "relaxed_in": "r²SCAN+U (U = 1 eV on Cr, 1 eV on V and 3 eV on W)", "starting_structure": "a calculated one from the Alexandria database"}, "ground_state": {"method": "r²SCAN+U", "program": "dft", "energy_above_hull_meV_per_atom": 66}, "notes_on_the_results": {"notes": ["By their coarse meshes of k-points, the list's energies can be several meV off.", "This is the lowest state found from ten collinear starts. The list's distances and energies, per Cr or V atom, are from rougher runs with fewer k-points, on the structure relaxed from parallel spins. With the two compared states relaxed and with the full k-points, the best other state of short period lies 2.3 meV per Cr or V atom higher. An order that turns over less often, as with two layers up and two down, or unevenly, as with one spin in four, lies closer to parallel spins, at +1.5 meV per Cr or V atom with the full k-points, but isn't counted as the best other state. The list leaves out further states, from +9.1 up.", "The electrons with a U may settle in several states, and this is the lowest that a search found in this cell."]}}